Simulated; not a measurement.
{"series": "In on Zn in ZnO", "what_changes": "the dopant's concentration, and with it the shape of its ordered array", "about": "These values are gathered from the members' own records, and the series may have further members that aren't given here. A pair of members is compared in the methods that have both. The methods disagree on it if two put it in opposite orders, each by more than any stated margin, and it's otherwise too close to tell if one is within that margin. Signs are counted likewise. A percentage is null where the mean size is within the margin. Agreement between methods doesn't show that they're right.", "quantities": [{"quantity": "free electrons for each dopant, with holes negative", "methods_and_checks": ["Plane-wave PAW calculations in VASP 6.6.1 (our patched build) of ordered supercells with the undoped lattice, on r²SCAN's structures (with rVV10 in a layered host), with no spin–orbit coupling. Our own script unfolds their bands onto the host's."], "members": [{"member": "1.39% of the Zn sites (5.9×10²⁰ cm⁻³)", "r²SCAN": 1.0, "TASK": 1.0, "LAK": 1.0}, {"member": "2.08% of the Zn sites (8.8×10²⁰ cm⁻³)", "HSE06": 1.0, "r²SCAN": 1.0, "TASK": 1.0, "LAK": 1.0}, {"member": "2.78% of the Zn sites (1.2×10²¹ cm⁻³)", "HSE06": 1.0, "r²SCAN": 1.0, "TASK": 1.0, "LAK": 1.0}, {"member": "6.25% of the Zn sites (2.6×10²¹ cm⁻³)", "note": "In HSE06, r²SCAN, TASK and LAK its effect on the Fermi level is uncertain.", "HSE06": 1.0, "r²SCAN": 1.0, "TASK": 1.0, "LAK": 1.0}], "agreement": {"margin": 0.15, "all methods": {"on_each_member's_sign": {"agree": 4, "disagree": 0}, "on_each_pair's_order": {"agree": 0, "disagree": 0, "too_close_to_tell": 6}}, "TASK against r²SCAN": {"on_each_member's_sign": {"agree": 4, "disagree": 0}, "on_each_pair's_order": {"agree": 0, "disagree": 0, "too_close_to_tell": 6}, "mean_difference": 0.0, "mean_absolute_difference_as_percent_of_the_mean_size": 0.0, "mean_absolute_difference_in_changes_between_members_as_percent_of_their_mean_size": null}, "LAK against r²SCAN": {"on_each_member's_sign": {"agree": 4, "disagree": 0}, "on_each_pair's_order": {"agree": 0, "disagree": 0, "too_close_to_tell": 6}, "mean_difference": 0.0, "mean_absolute_difference_as_percent_of_the_mean_size": 0.0, "mean_absolute_difference_in_changes_between_members_as_percent_of_their_mean_size": null}, "HSE06 against r²SCAN": {"on_each_member's_sign": {"agree": 3, "disagree": 0}, "on_each_pair's_order": {"agree": 0, "disagree": 0, "too_close_to_tell": 3}, "mean_difference": 0.0, "mean_absolute_difference_as_percent_of_the_mean_size": 0.0, "mean_absolute_difference_in_changes_between_members_as_percent_of_their_mean_size": null}}}, {"quantity": "the change in the gap between the host's band edges, at the undoped lattice, in eV", "methods_and_checks": ["Plane-wave PAW calculations in VASP 6.6.1 (our patched build) of ordered supercells with the undoped lattice, on r²SCAN's structures (with rVV10 in a layered host), with no spin–orbit coupling. Our own script unfolds their bands onto the host's. None of these functionals has the carriers' dynamical screening, which narrows a real doped crystal's gap, and only the hybrid has part of their exchange. The gap's narrowing by carriers missed our check: for Si in β-Ga₂O₃ and Zn in GaAs, HSE06 gave only about 12% of that inferred from measurements, and the meta-GGAs about 5%. For 11 isovalent dopants in tetrahedral hosts and In₂O₃, HSE06's change of gap, with the lattice free, always had the measured sign, and a median error of 0.02 eV, or 18% (15 to 34% in the meta-GGAs). It missed our check on the differences between one host's dopants. The array's shape matters. For 147 dopants in two shapes of cell, scaled to one concentration, r²SCAN's change of gap differed by a median of 0.012 eV (28% of it), and for one in ten by over 0.04 eV, or more than its own size. The edges are the host's own, at Γ and at Γ, and each is the mean of any states that the dopant splits, at one k-point of the cell. Its own states, a split-off one or another valley may lie further into the gap."], "members": [{"member": "1.39% of the Zn sites (5.9×10²⁰ cm⁻³)", "r²SCAN": -0.07, "TASK": -0.103, "LAK": -0.065}, {"member": "2.08% of the Zn sites (8.8×10²⁰ cm⁻³)", "HSE06": -0.188, "r²SCAN": -0.099, "TASK": -0.144, "LAK": -0.092}, {"member": "2.78% of the Zn sites (1.2×10²¹ cm⁻³)", "HSE06": -0.242, "r²SCAN": -0.131, "TASK": -0.189, "LAK": -0.123}, {"member": "6.25% of the Zn sites (2.6×10²¹ cm⁻³)", "note": "In HSE06, r²SCAN, TASK and LAK its effect on the Fermi level is uncertain.", "HSE06": -0.521, "r²SCAN": -0.3, "TASK": -0.415, "LAK": -0.288}], "agreement": {"margin": 0.01, "all methods": {"on_each_member's_sign": {"agree": 4, "disagree": 0}, "on_each_pair's_order": {"agree": 6, "disagree": 0}}, "TASK against r²SCAN": {"on_each_member's_sign": {"agree": 4, "disagree": 0}, "on_each_pair's_order": {"agree": 6, "disagree": 0}, "mean_difference": -0.0627, "mean_absolute_difference_as_percent_of_the_mean_size": 41.8, "mean_absolute_difference_in_changes_between_members_as_percent_of_their_mean_size": 35.9}, "LAK against r²SCAN": {"on_each_member's_sign": {"agree": 4, "disagree": 0}, "on_each_pair's_order": {"agree": 6, "disagree": 0}, "mean_difference": 0.008, "mean_absolute_difference_as_percent_of_the_mean_size": 5.3, "mean_absolute_difference_in_changes_between_members_as_percent_of_their_mean_size": 3.0}, "HSE06 against r²SCAN": {"on_each_member's_sign": {"agree": 3, "disagree": 0}, "on_each_pair's_order": {"agree": 3, "disagree": 0}, "mean_difference": -0.14, "mean_absolute_difference_as_percent_of_the_mean_size": 79.4, "mean_absolute_difference_in_changes_between_members_as_percent_of_their_mean_size": 65.7}}}, {"quantity": "the change in the gap once the lattice is free, in eV", "methods_and_checks": ["Plane-wave PAW calculations in VASP 6.6.1 (our patched build) of ordered supercells with the undoped lattice, on r²SCAN's structures (with rVV10 in a layered host), with no spin–orbit coupling. Our own script unfolds their bands onto the host's. None of these functionals has the carriers' dynamical screening, which narrows a real doped crystal's gap, and only the hybrid has part of their exchange. The gap's narrowing by carriers missed our check: for Si in β-Ga₂O₃ and Zn in GaAs, HSE06 gave only about 12% of that inferred from measurements, and the meta-GGAs about 5%. For 11 isovalent dopants in tetrahedral hosts and In₂O₃, HSE06's change of gap, with the lattice free, always had the measured sign, and a median error of 0.02 eV, or 18% (15 to 34% in the meta-GGAs). It missed our check on the differences between one host's dopants. The array's shape matters. For 147 dopants in two shapes of cell, scaled to one concentration, r²SCAN's change of gap differed by a median of 0.012 eV (28% of it), and for one in ten by over 0.04 eV, or more than its own size. The edges are the host's own, at Γ and at Γ, and each is the mean of any states that the dopant splits, at one k-point of the cell. Its own states, a split-off one or another valley may lie further into the gap. To that is added the undoped host's change of gap, in r²SCAN, under the strain that would free the doped cell."], "members": [{"member": "1.39% of the Zn sites (5.9×10²⁰ cm⁻³)", "r²SCAN": -0.078, "TASK": -0.112, "LAK": -0.074}, {"member": "2.08% of the Zn sites (8.8×10²⁰ cm⁻³)", "HSE06": -0.202, "r²SCAN": -0.113, "TASK": -0.158, "LAK": -0.106}, {"member": "2.78% of the Zn sites (1.2×10²¹ cm⁻³)", "HSE06": -0.26, "r²SCAN": -0.149, "TASK": -0.207, "LAK": -0.14}, {"member": "6.25% of the Zn sites (2.6×10²¹ cm⁻³)", "note": "In HSE06, r²SCAN, TASK and LAK its effect on the Fermi level is uncertain.", "HSE06": -0.562, "r²SCAN": -0.341, "TASK": -0.456, "LAK": -0.328}], "agreement": {"margin": 0.01, "all methods": {"on_each_member's_sign": {"agree": 4, "disagree": 0}, "on_each_pair's_order": {"agree": 6, "disagree": 0}}, "TASK against r²SCAN": {"on_each_member's_sign": {"agree": 4, "disagree": 0}, "on_each_pair's_order": {"agree": 6, "disagree": 0}, "mean_difference": -0.063, "mean_absolute_difference_as_percent_of_the_mean_size": 37.0, "mean_absolute_difference_in_changes_between_members_as_percent_of_their_mean_size": 31.0}, "LAK against r²SCAN": {"on_each_member's_sign": {"agree": 4, "disagree": 0}, "on_each_pair's_order": {"agree": 6, "disagree": 0}, "mean_difference": 0.00825, "mean_absolute_difference_as_percent_of_the_mean_size": 4.8, "mean_absolute_difference_in_changes_between_members_as_percent_of_their_mean_size": 3.5}, "HSE06 against r²SCAN": {"on_each_member's_sign": {"agree": 3, "disagree": 0}, "on_each_pair's_order": {"agree": 3, "disagree": 0}, "mean_difference": -0.14, "mean_absolute_difference_as_percent_of_the_mean_size": 69.8, "mean_absolute_difference_in_changes_between_members_as_percent_of_their_mean_size": 57.9}}}, {"quantity": "the Fermi level's depth into the conduction band, in eV", "methods_and_checks": ["Plane-wave PAW calculations in VASP 6.6.1 (our patched build) of ordered supercells with the undoped lattice, on r²SCAN's structures (with rVV10 in a layered host), with no spin–orbit coupling. Our own script unfolds their bands onto the host's. The rise of the absorption edge, or of the Fermi level over the valence edge, missed our check: for 10 donors in oxides and GaN, HSE06's was always above the measured one, by a median of 0.24 eV, or 82%, and the meta-GGAs' by 0.23 to 0.29 eV. It had the right order in 39 of the 41 pairs of one lab's samples that differ by over 0.05 eV. Between two shapes of cell, for 120 donors and acceptors in r²SCAN, the dopant's effect on the Fermi level differed by a median of 0.006 eV (2% of its depth), and for one in ten by over 0.04 eV (9%). Its effect on the mass differed by under 4% of the mass for nine in ten."], "members": [{"member": "1.39% of the Zn sites (5.9×10²⁰ cm⁻³)", "r²SCAN": 0.855, "TASK": 0.769, "LAK": 0.818}, {"member": "2.08% of the Zn sites (8.8×10²⁰ cm⁻³)", "HSE06": 1.008, "r²SCAN": 1.04, "TASK": 0.952, "LAK": 1.001}, {"member": "2.78% of the Zn sites (1.2×10²¹ cm⁻³)", "HSE06": 1.174, "r²SCAN": 1.191, "TASK": 1.104, "LAK": 1.152}, {"member": "6.25% of the Zn sites (2.6×10²¹ cm⁻³)", "note": "In HSE06, r²SCAN, TASK and LAK its effect on the Fermi level is uncertain.", "HSE06": 1.764, "r²SCAN": 1.71, "TASK": 1.64, "LAK": 1.672}], "agreement": {"margin": 0.03, "all methods": {"on_each_member's_sign": {"agree": 4, "disagree": 0}, "on_each_pair's_order": {"agree": 6, "disagree": 0}}, "TASK against r²SCAN": {"on_each_member's_sign": {"agree": 4, "disagree": 0}, "on_each_pair's_order": {"agree": 6, "disagree": 0}, "mean_difference": -0.0828, "mean_absolute_difference_as_percent_of_the_mean_size": 6.9, "mean_absolute_difference_in_changes_between_members_as_percent_of_their_mean_size": 2.0}, "LAK against r²SCAN": {"on_each_member's_sign": {"agree": 4, "disagree": 0}, "on_each_pair's_order": {"agree": 6, "disagree": 0}, "mean_difference": -0.0383, "mean_absolute_difference_as_percent_of_the_mean_size": 3.2, "mean_absolute_difference_in_changes_between_members_as_percent_of_their_mean_size": 0.3}, "HSE06 against r²SCAN": {"on_each_member's_sign": {"agree": 3, "disagree": 0}, "on_each_pair's_order": {"agree": 3, "disagree": 0}, "mean_difference": 0.00167, "mean_absolute_difference_as_percent_of_the_mean_size": 2.6, "mean_absolute_difference_in_changes_between_members_as_percent_of_their_mean_size": 12.8}}}, {"quantity": "the electrons' optical mass, in free electron masses", "methods_and_checks": ["Plane-wave PAW calculations in VASP 6.6.1 (our patched build) of ordered supercells with the undoped lattice, on r²SCAN's structures (with rVV10 in a layered host), with no spin–orbit coupling. Our own script unfolds their bands onto the host's. The masses missed our check against measured plasma energies: for 10 pairs of host and dopant, HSE06's median error was 32%, and the meta-GGAs' 19 to 34%. In HSE06, Mo in In₂O₃ got no mass, and counts as a miss. P in Ge was within 1%, Sn in In₂O₃ about 10% too light, C in GaAs 45% too heavy, and Nb in SrTiO₃ 65% too light. Two labs' masses for Al in ZnO themselves differ by a factor of 1.8. Between two shapes of cell, for 120 donors and acceptors in r²SCAN, the dopant's effect on the Fermi level differed by a median of 0.006 eV (2% of its depth), and for one in ten by over 0.04 eV (9%). Its effect on the mass differed by under 4% of the mass for nine in ten."], "members": [{"member": "1.39% of the Zn sites (5.9×10²⁰ cm⁻³)", "r²SCAN": 0.4, "TASK": 0.403, "LAK": 0.403}, {"member": "2.08% of the Zn sites (8.8×10²⁰ cm⁻³)", "HSE06": 0.416, "r²SCAN": 0.444, "TASK": 0.439, "LAK": 0.445}, {"member": "2.78% of the Zn sites (1.2×10²¹ cm⁻³)", "HSE06": 0.443, "r²SCAN": 0.479, "TASK": 0.469, "LAK": 0.478}, {"member": "6.25% of the Zn sites (2.6×10²¹ cm⁻³)", "note": "In HSE06, r²SCAN, TASK and LAK its effect on the Fermi level is uncertain.", "HSE06": 0.547, "r²SCAN": 0.608, "TASK": 0.582, "LAK": 0.601}], "agreement": {"margin": 0.04, "all methods": {"on_each_member's_sign": {"agree": 4, "disagree": 0}, "on_each_pair's_order": {"agree": 4, "disagree": 0, "too_close_to_tell": 2}}, "TASK against r²SCAN": {"on_each_member's_sign": {"agree": 4, "disagree": 0}, "on_each_pair's_order": {"agree": 4, "disagree": 0, "too_close_to_tell": 2}, "mean_difference": -0.0095, "mean_absolute_difference_as_percent_of_the_mean_size": 2.3, "mean_absolute_difference_in_changes_between_members_as_percent_of_their_mean_size": 14.0}, "LAK against r²SCAN": {"on_each_member's_sign": {"agree": 4, "disagree": 0}, "on_each_pair's_order": {"agree": 5, "disagree": 0, "too_close_to_tell": 1}, "mean_difference": -0.001, "mean_absolute_difference_as_percent_of_the_mean_size": 0.6, "mean_absolute_difference_in_changes_between_members_as_percent_of_their_mean_size": 4.9}, "HSE06 against r²SCAN": {"on_each_member's_sign": {"agree": 3, "disagree": 0}, "on_each_pair's_order": {"agree": 2, "disagree": 0, "too_close_to_tell": 1}, "mean_difference": -0.0417, "mean_absolute_difference_as_percent_of_the_mean_size": 8.2, "mean_absolute_difference_in_changes_between_members_as_percent_of_their_mean_size": 20.1}}}, {"quantity": "the electrons' optical mass over that of the undoped host's rigid bands with as many, less one, in %", "methods_and_checks": ["Plane-wave PAW calculations in VASP 6.6.1 (our patched build) of ordered supercells with the undoped lattice, on r²SCAN's structures (with rVV10 in a layered host), with no spin–orbit coupling. Our own script unfolds their bands onto the host's. Between two shapes of cell, for 120 donors and acceptors in r²SCAN, the dopant's effect on the Fermi level differed by a median of 0.006 eV (2% of its depth), and for one in ten by over 0.04 eV (9%). Its effect on the mass differed by under 4% of the mass for nine in ten."], "members": [{"member": "1.39% of the Zn sites (5.9×10²⁰ cm⁻³)", "r²SCAN": 1.0, "TASK": 1.0, "LAK": 1.0}, {"member": "2.08% of the Zn sites (8.8×10²⁰ cm⁻³)", "HSE06": -1.0, "r²SCAN": 2.0, "TASK": 2.0, "LAK": 2.0}, {"member": "2.78% of the Zn sites (1.2×10²¹ cm⁻³)", "HSE06": -1.0, "r²SCAN": 2.0, "TASK": 2.0, "LAK": 2.0}, {"member": "6.25% of the Zn sites (2.6×10²¹ cm⁻³)", "note": "In HSE06, r²SCAN, TASK and LAK its effect on the Fermi level is uncertain.", "HSE06": -1.0, "r²SCAN": 4.0, "TASK": 4.0, "LAK": 4.0}], "agreement": {"margin": 8.0, "all methods": {"on_each_member's_sign": {"agree": 0, "disagree": 0, "too_close_to_tell": 4}, "on_each_pair's_order": {"agree": 0, "disagree": 0, "too_close_to_tell": 6}}, "TASK against r²SCAN": {"on_each_member's_sign": {"agree": 0, "disagree": 0, "too_close_to_tell": 4}, "on_each_pair's_order": {"agree": 0, "disagree": 0, "too_close_to_tell": 6}, "mean_difference": 0.0, "mean_absolute_difference_as_percent_of_the_mean_size": null, "mean_absolute_difference_in_changes_between_members_as_percent_of_their_mean_size": null}, "LAK against r²SCAN": {"on_each_member's_sign": {"agree": 0, "disagree": 0, "too_close_to_tell": 4}, "on_each_pair's_order": {"agree": 0, "disagree": 0, "too_close_to_tell": 6}, "mean_difference": 0.0, "mean_absolute_difference_as_percent_of_the_mean_size": null, "mean_absolute_difference_in_changes_between_members_as_percent_of_their_mean_size": null}, "HSE06 against r²SCAN": {"on_each_member's_sign": {"agree": 0, "disagree": 0, "too_close_to_tell": 3}, "on_each_pair's_order": {"agree": 0, "disagree": 0, "too_close_to_tell": 3}, "mean_difference": -3.67, "mean_absolute_difference_as_percent_of_the_mean_size": null, "mean_absolute_difference_in_changes_between_members_as_percent_of_their_mean_size": null}}}, {"quantity": "the rise of the vertical absorption edge with electrons, at the undoped lattice, in eV", "methods_and_checks": ["Plane-wave PAW calculations in VASP 6.6.1 (our patched build) of ordered supercells with the undoped lattice, on r²SCAN's structures (with rVV10 in a layered host), with no spin–orbit coupling. Our own script unfolds their bands onto the host's. None of these functionals has the carriers' dynamical screening, which narrows a real doped crystal's gap, and only the hybrid has part of their exchange. The rise of the absorption edge, or of the Fermi level over the valence edge, missed our check: for 10 donors in oxides and GaN, HSE06's was always above the measured one, by a median of 0.24 eV, or 82%, and the meta-GGAs' by 0.23 to 0.29 eV. It had the right order in 39 of the 41 pairs of one lab's samples that differ by over 0.05 eV."], "members": [{"member": "1.39% of the Zn sites (5.9×10²⁰ cm⁻³)", "r²SCAN": 0.872, "TASK": 0.755, "LAK": 0.839}, {"member": "2.08% of the Zn sites (8.8×10²⁰ cm⁻³)", "HSE06": 0.936, "r²SCAN": 1.052, "TASK": 0.922, "LAK": 1.019}, {"member": "2.78% of the Zn sites (1.2×10²¹ cm⁻³)", "HSE06": 1.072, "r²SCAN": 1.194, "TASK": 1.052, "LAK": 1.162}, {"member": "6.25% of the Zn sites (2.6×10²¹ cm⁻³)", "note": "In HSE06, r²SCAN, TASK and LAK its effect on the Fermi level is uncertain.", "HSE06": 1.478, "r²SCAN": 1.635, "TASK": 1.456, "LAK": 1.609}], "agreement": {"margin": 0.03, "all methods": {"on_each_member's_sign": {"agree": 4, "disagree": 0}, "on_each_pair's_order": {"agree": 6, "disagree": 0}}, "TASK against r²SCAN": {"on_each_member's_sign": {"agree": 4, "disagree": 0}, "on_each_pair's_order": {"agree": 6, "disagree": 0}, "mean_difference": -0.142, "mean_absolute_difference_as_percent_of_the_mean_size": 12.0, "mean_absolute_difference_in_changes_between_members_as_percent_of_their_mean_size": 8.1}, "LAK against r²SCAN": {"on_each_member's_sign": {"agree": 4, "disagree": 0}, "on_each_pair's_order": {"agree": 6, "disagree": 0}, "mean_difference": -0.031, "mean_absolute_difference_as_percent_of_the_mean_size": 2.6, "mean_absolute_difference_in_changes_between_members_as_percent_of_their_mean_size": 0.9}, "HSE06 against r²SCAN": {"on_each_member's_sign": {"agree": 3, "disagree": 0}, "on_each_pair's_order": {"agree": 3, "disagree": 0}, "mean_difference": -0.132, "mean_absolute_difference_as_percent_of_the_mean_size": 10.2, "mean_absolute_difference_in_changes_between_members_as_percent_of_their_mean_size": 7.0}}}, {"quantity": "the lattice's mean linear strain over the dopants' density, in Å³", "methods_and_checks": ["r²SCAN in VASP 6.6.1 (our patched build): the stress of an ordered supercell, relaxed at the undoped lattice, over the host's stiffness. Against measured lattices, for 17 dopants in Si, Ge, diamond, GaAs, GaSb and two oxides, the median error in the strain over the dopants' density was 0.25 Å³, or 9%, with every sign right, which passed our check. In those oxides, Nb's in SrTiO₃ was 1% too large, and Sn's in In₂O₃ 37% too small. It has no layered host."], "members": [{"member": "1.39% of the Zn sites (5.9×10²⁰ cm⁻³)", "r²SCAN": 3.3}, {"member": "2.08% of the Zn sites (8.8×10²⁰ cm⁻³)", "r²SCAN": 3.28}, {"member": "2.78% of the Zn sites (1.2×10²¹ cm⁻³)", "r²SCAN": 3.31}, {"member": "6.25% of the Zn sites (2.6×10²¹ cm⁻³)", "note": "In HSE06, r²SCAN, TASK and LAK its effect on the Fermi level is uncertain.", "r²SCAN": 3.33}]}]}